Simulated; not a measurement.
{"formula": "Cd2(BO3)(OH)·H2O", "space_group": "P1", "property": "refractive index and optical absorption", "method": {"name": "r²SCAN by independent particles, moved to HSE06's gap, without excitons, local fields, phonons or spin–orbit coupling", "program": "dft", "known_error": "In our tests on 54 crystals with direct gaps over 1.2 eV, it missed the refractive index measured below the gap by 3% on average, while Abbe numbers were about a quarter too high, and absorption near the edge was often only half the measured."}, "notes": ["The onsets share the error of HSE06's gap. In our tests on 31 oxides and halides of Zn, Cd, Ga, In, Ge, Sn or Sb, HSE06's gap was nearly always narrower than the measured one, by 0.55 eV on average.", "The remaining notes are on the crystal's structure and ground state.", "The gap of an oxide of Zn, Cd, In or tetravalent Sn in r²SCAN is often half the real one."], "values": {"refractive_index_at_long_wavelengths": 1.7, "electronic_permittivity": 2.9, "refractive_index_at_589_nm": 1.73, "refractive_index_at_589_nm_by_polarisation": {"at 36° from c": 1.68, "at 55° from a": 1.75, "at 21° from b": 1.75}, "birefringence_at_long_wavelengths": 0.059, "birefringence_at_589_nm": 0.066, "abbe_number": 42, "onset_of_direct_absorption_at_1_per_μm_eV": 4.29, "onset_above_band_gap_eV": 0.72, "onset_of_direct_absorption_at_10_per_μm_eV": 5.64, "direct_absorption_at_589_nm_per_μm": 0, "efficiency_of_an_ideal_solar_cell_0.5_μm_thick_by_direct_absorption_percent": 0.0}, "structure": {"cell": {"a": 4.855, "b": 5.055, "c": 5.656, "alpha": 74.99, "beta": 77.96, "gamma": 61.41}, "sites": [["Cd", "1a", 0, 0, 0], ["Cd", "1a", 0.3796, 0.4028, 0.5954], ["H", "1a", 0.0328, 0.0057, 0.4719], ["H", "1a", 0.3126, 0.3571, 0.1164], ["H", "1a", 0.3953, 0.0465, 0.2924], ["B", "1a", 0.7455, 0.6543, 0.8078], ["O", "1a", 0.0086, 0.5996, 0.9126], ["O", "1a", 0.1799, 0.8729, 0.3602], ["O", "1a", 0.4671, 0.2136, 0.2344], ["O", "1a", 0.4817, 0.9271, 0.7942], ["O", "1a", 0.7794, 0.4089, 0.7159]], "relaxed_in": "r²SCAN", "starting_structure": "a calculated one from the Open Quantum Materials Database"}, "ground_state": {"method": "r²SCAN", "program": "dft", "energy_above_hull_meV_per_atom": 46, "magnetic_order": "none"}, "notes_on_the_results": {"notes": ["Every transition is moved up by 1.20 eV, which makes the least direct gap 4.22 eV, as in HSE06. The band gap in HSE06 is 3.56 eV, and without phonons nothing is absorbed between the two.", "The transition across r²SCAN's least direct gap, at Γ, is weak: its Kane energy 2|p|²/m is 0.87 eV, as a mean over polarisations. The first transition at that point whose mean Kane energy is 1 eV or more lies 0.77 eV higher.", "Some polarisation reaches 1 per μm at 4.23 eV, and at 5.06 eV all of them do, a spread of 0.84 eV. The first polarisation lies at 40° from b and the last at 43° from c, 88° apart.", "Up to 11 eV, the mean ε₂, smoothed by 0.1 eV, has a peak of 2.4 at 9.9 eV."]}, "run_times": {"this_property": ["HSE06 single point with band energies (11 atoms, 80 k-points, bands at 6 k-points): 29 s on 16 vCPUs (Intel Xeon).", "r²SCAN single point with independent-particle optics (11 atoms, 168 k-points, 84-point k-mesh for the optics, 67 bands, k·p interpolation between the k-points): 81 s on 4 vCPUs (Intel Xeon).", "r²SCAN single point with independent-particle optics (11 atoms, 168 k-points, 1 k-point for the optics, 17 empty bands): 50 s on 4 vCPUs (Intel Xeon).", "Together these used 16 vCPU-minutes."]}}